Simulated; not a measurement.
{"formula": "Pd12Ag6Se", "space_group": "R-3", "property": "plasma frequency and Fermi velocity", "method": {"name": "r²SCAN", "program": "The DFT code and BoltzTraP2 26.3.1", "known_error": "In our tests on 28 metals, its plasma frequencies missed the measured ones by 13% in the median and were mostly too high, most of all in the magnets Fe and FeSn, at 1.7 and 2.6 times the measured."}, "notes": ["BoltzTraP2 interpolated the bands from 2754 irreducible k-points. The sums over the Fermi surface are at 300 K, without spin–orbit coupling. The plasma frequency is Drude's, unscreened. All electrons are taken to have one mean free path λ, which isn't calculated. Correlations that make electrons heavier are left out."], "caution": "The crystal's structure or ground state is in some doubt; see the notes after the results.", "structure": {"cell": {"a": 12.255, "c": 6.887}, "sites": [["Pd", "18f", 0.0189, 0.1405, 0.6676], ["Pd", "18f", 0.0721, 0.5616, 0.6646], ["Ag", "18f", 0.0348, 0.28, 0.3369], ["Se", "3a", 0, 0, 0]], "relaxed_in": "r²SCAN", "starting_structure": "a calculated one from the Alexandria database"}, "values": {"plasma_frequency_eV": 2.28, "rms_fermi_velocity_1e5_m_per_s": 1.89, "resistivity_times_mean_free_path_1e-16_ohm_m2": 22.0, "lowest_plasma_frequency_eV": 2.14, "highest_plasma_frequency_eV": 2.54, "resistivity_times_mean_free_path_along_best_axis_1e-16_ohm_m2": 18.7, "resistivity_times_mean_free_path_along_worst_axis_1e-16_ohm_m2": 24.1}, "ground_state": {"method": "r²SCAN", "program": "dft", "energy_above_hull_meV_per_atom": 47, "magnetic_order": "none", "kind_of_order_is_decided_in_this_method": false}, "notes_on_the_results": {"notes": ["The plasma frequency is 2.14 eV in the ab plane and 2.54 along c, with a root mean square of 2.28. On their own k-mesh, these sums have 0.87 states per eV and atom at the Fermi level.", "The resistivity times λ is 24.1 × 10⁻¹⁶ Ω m² in the ab plane and 18.7 along c, with a harmonic mean of 22.0.", "The remaining notes are on the crystal's structure and ground state.", "The magnetic order is undecided, since the lowest states are too close to rank with confidence."]}, "run_times": {"this_property": ["r²SCAN single point with band energies, 15 runs (19 atoms, 175 k-points): from 27 s (bands at 50 k-points) to 2.6 min (bands at 320 k-points) on 16 vCPUs, summing to 20 min.", "BoltzTraP2, band interpolation and Boltzmann transport, 5 runs (19 atoms, 12 bands): from 3 s (50 irreducible k-points) to 36 s (2,754 irreducible k-points) on 4 vCPUs (AMD EPYC), summing to 51 s.", "Together these used 5.5 vCPU-hours."]}}